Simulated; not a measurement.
{"formula": "Pd5ZnSi", "space_group": "P4/mmm", "property": "relaxed structure and formation energy", "method": {"name": "r²SCAN", "program": "dft", "known_error": "On alloys and other crystals with few anions or none in our tests, it missed measured formation enthalpies by 0.05 eV per atom and volumes by 1.5% on average. Its competing phases and elements may have used any of our builds. Put on one zero, their energies agreed within 0.13 meV per atom in nine of ten, but about one magnetic run in fifty ended in another state."}, "notes": ["A learned potential took the relaxation's first steps, and DFT finished it. No distortion of lower symmetry was looked for, except any that an order of spins or orbitals brings, so the crystal may be unstable against one.", "The hull is built from a list of measured and predicted phases of these elements, in the same method. Most of those were relaxed by a learned potential and then loosely by DFT, which in a few left the potential's cell as it was.", "In our tests the cohesive energies of 22 transition metals missed by 0.4 eV per atom on average, and a compound carries its elements' errors in proportion.", "The states at the Fermi level are averaged over about 0.1 eV.", "A label such as Pd1 counts that element's sites, in the structure's order.", "The formation energy is relative to fcc Pd (ferromagnetic in r²SCAN, unlike the real metal; the moments lower that metal by about 10 meV per Pd atom), hcp Zn and diamond Si.", "Our list of phases has no other structure of this formula, so none was compared."], "values": {"formation_energy_eV_per_atom": -0.508, "energy_above_hull_meV_per_atom": 45, "cohesive_energy_eV_per_atom": 4.31, "band_gap_eV": 0.0, "states_at_fermi_level_per_eV_per_atom": 0.36, "unenhanced_sommerfeld_coefficient_mJ_per_K2_per_mol_of_atoms": 0.86, "density_g_per_cm3": 9.98, "volume_Å3_per_atom": 14.87, "magnetic_order": "none", "dimensions_of_bonding": 3, "is_polar": false, "nearest_neighbours_Å": {"Pd–Si": 2.43, "Pd–Pd": 2.76, "Pd–Zn": 2.76}, "neighbours": {"Pd1": "8 Pd at 2.76 Å and 4 Zn at 2.79 Å [cuboctahedron]", "Pd2": "2 Si at 2.43 Å (109° apart), 7 Pd (2 at 2.76, 4 at 2.79 and 1 at 2.83 Å) and 2 Zn at 2.76 Å", "Zn": "12 Pd (8 at 2.76 and 4 at 2.79 Å) [cuboctahedron]", "Si": "8 Pd at 2.43 Å [cube]"}, "shortest_distances_of_other_pairs_Å": {"Zn–Zn": 3.94, "Si–Si": 3.94}, "lowest_mixture_of_other_formulas": [{"formula": "Pd3Si", "space_group": "Pnma", "share_of_atoms": 0.571, "formation_energy_eV_per_atom": -0.608, "structure_is_from": "the Materials Project"}, {"formula": "Pd2Zn", "space_group": "Pnma", "share_of_atoms": 0.429, "formation_energy_eV_per_atom": -0.48, "structure_is_from": "the Materials Project"}], "energy_above_that_mixture_meV_per_atom": 45}, "structure": {"cell": {"a": 3.945, "c": 6.691}, "sites": [["Pd", "1a", 0, 0, 0], ["Pd", "4i", 0, 0.5, 0.2885], ["Zn", "1c", 0.5, 0.5, 0], ["Si", "1b", 0, 0, 0.5]], "relaxed_in": "r²SCAN", "before_relaxation": {"source": "a calculated one from the Alexandria database", "space_group": "P4/mmm", "cell": {"a": 3.982, "c": 6.759}, "sites": [["Pd", "1a", 0, 0, 0], ["Pd", "4i", 0, 0.5, 0.289], ["Zn", "1c", 0.5, 0.5, 0], ["Si", "1b", 0, 0, 0.5]]}}, "notes_on_the_results": {"notes": ["No lower state came from starting with parallel spins."]}, "run_times": {"relaxation_and_ground_state": ["The learned potential PET-MAD, first guess at the structure, which DFT may not use (7 atoms): 13 s on 4 vCPUs (AMD EPYC).", "r²SCAN single point, 5 runs (7 atoms): from 8 s (96 k-points, spin-polarised) to 12 s (810 k-points) on 4 vCPUs (AMD EPYC), summing to 49 s.", "r²SCAN relaxation (7 atoms, 384 k-points, 9 steps): 19 s on 4 vCPUs (AMD EPYC).", "r²SCAN single point with band energies (7 atoms, 392 k-points, bands at 205 k-points): 14 s on 4 vCPUs (AMD EPYC).", "Together these used 6.3 vCPU-minutes."]}}